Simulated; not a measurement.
{"formula": "CuSbF7", "space_group": "Imma", "property": "infrared spectrum", "method": {"name": "r²SCAN, from the harmonic vibrations at Γ and the Born charges, with those charges from Berry phases, and with the electronic permittivity in HSE06", "program": "dft", "known_error": "In our tests of r²SCAN on 200 measured infrared and Raman lines of 41 crystals, half of the frequencies were within 1.6% and nine in ten within 7%, soft ones worst, but no intensity was compared with a measurement; none of those tests was on a magnet."}, "notes": ["In our tests HSE06's electronic permittivity was 5% below the measured one in MnO, and 7 to 25% below PBEsol+U's in four oxides.", "By symmetry, the optical modes are 6Ag + 4B1g + 5B2g + 6B3g, seen in Raman spectra alone; 9B1u + 8B2u + 7B3u, seen in infrared spectra alone; and 6Au, seen in neither.", "Only a few kinds of bond are examined in naming a mode's motion, so it may also stretch others.", "The lines are at their harmonic, transverse frequencies. Stability away from Γ wasn't calculated. Intensities are areas, averaged over directions and for a mole of the formula as it's written. A relative one has the largest as 100, and is null where symmetry forbids the line. Brackets give the direction of the field that is absorbed. Only the main shares of the kinetic energy are given.", "The values leave out spin–orbit coupling.", "The remaining notes are on the crystal's structure and ground state.", "r²SCAN can choose the wrong magnetic order, or give one to a crystal that really has none."], "caution": "The crystal's structure or ground state is in some doubt; see the notes after the results.", "values": {"infrared_active_lines": 24, "strongest_line_cm-1": 591, "its_intensity_km_per_mol": 483, "total_intensity_km_per_mol": 1772, "highest_polar_longitudinal_frequency_cm-1": 727, "lines": [{"frequency_cm-1": 50, "symmetry": "B2u (∥ b)", "relative_intensity": 1, "raman_active": false, "kinetic_energy": "Sb 46%, F 41%"}, {"frequency_cm-1": 51, "symmetry": "B1g", "relative_intensity": null, "raman_active": true, "kinetic_energy": "F 100%"}, {"frequency_cm-1": 54, "symmetry": "B1u (∥ c)", "relative_intensity": 0, "raman_active": false, "kinetic_energy": "Sb 45%, F 40%, Cu 16%"}, {"frequency_cm-1": 59, "symmetry": "Au", "relative_intensity": null, "raman_active": false, "kinetic_energy": "Sb 55%, F 41%"}, {"frequency_cm-1": 65, "symmetry": "B2g", "relative_intensity": null, "raman_active": true, "kinetic_energy": "F 100%"}, {"frequency_cm-1": 74, "symmetry": "B3g", "relative_intensity": null, "raman_active": true, "kinetic_energy": "F 100%"}, {"frequency_cm-1": 90, "symmetry": "Ag", "relative_intensity": null, "raman_active": true, "kinetic_energy": "F 100%"}, {"frequency_cm-1": 107, "symmetry": "B3u (∥ a)", "relative_intensity": 0, "raman_active": false, "kinetic_energy": "Cu 60%, F 28%"}, {"frequency_cm-1": 108, "symmetry": "B1g", "relative_intensity": null, "raman_active": true, "kinetic_energy": "F 100%"}, {"frequency_cm-1": 135, "symmetry": "B3g", "relative_intensity": null, "raman_active": true, "kinetic_energy": "F 100%"}, {"frequency_cm-1": 135, "symmetry": "B1u (∥ c)", "relative_intensity": 0, "raman_active": false, "kinetic_energy": "F 66%, Cu 19%, Sb 16%"}, {"frequency_cm-1": 139, "symmetry": "Au", "relative_intensity": null, "raman_active": false, "kinetic_energy": "Cu 61%, F 39%"}, {"frequency_cm-1": 139, "symmetry": "B3u (∥ a)", "relative_intensity": 8, "raman_active": false, "kinetic_energy": "Cu 76%, F 24%"}, {"frequency_cm-1": 148, "symmetry": "B2u (∥ b)", "relative_intensity": 5, "raman_active": false, "kinetic_energy": "F 61%, Cu 24%"}, {"frequency_cm-1": 152, "symmetry": "Au", "relative_intensity": null, "raman_active": false, "kinetic_energy": "F 78%, Cu 21%"}, {"frequency_cm-1": 159, "symmetry": "B2g", "relative_intensity": null, "raman_active": true, "kinetic_energy": "F 100%"}, {"frequency_cm-1": 166, "symmetry": "B3u (∥ a)", "relative_intensity": 0, "raman_active": false, "kinetic_energy": "F 97%"}, {"frequency_cm-1": 191, "symmetry": "B2u (∥ b)", "relative_intensity": 17, "raman_active": false, "kinetic_energy": "F 84%"}, {"frequency_cm-1": 198, "symmetry": "B1u (∥ c)", "relative_intensity": 11, "raman_active": false, "kinetic_energy": "F 57%, Cu 34%"}, {"frequency_cm-1": 203, "symmetry": "B3u (∥ a)", "relative_intensity": 11, "raman_active": false, "kinetic_energy": "F 85%"}, {"frequency_cm-1": 208, "symmetry": "B1u (∥ c)", "relative_intensity": 0, "raman_active": false, "kinetic_energy": "F 65%, Cu 20%"}, {"frequency_cm-1": 209, "symmetry": "B2u (∥ b)", "relative_intensity": 27, "raman_active": false, "kinetic_energy": "F 75%, Cu 18%"}, {"frequency_cm-1": 225, "symmetry": "Au", "relative_intensity": null, "raman_active": false, "kinetic_energy": "F 96%"}, {"frequency_cm-1": 227, "symmetry": "Ag", "relative_intensity": null, "raman_active": true, "kinetic_energy": "F 100%"}, {"frequency_cm-1": 244, "symmetry": "B3g", "relative_intensity": null, "raman_active": true, "kinetic_energy": "F 100%"}, {"frequency_cm-1": 258, "symmetry": "B1g", "relative_intensity": null, "raman_active": true, "kinetic_energy": "F 100%"}, {"frequency_cm-1": 270, "symmetry": "Ag", "relative_intensity": null, "raman_active": true, "kinetic_energy": "F 100%"}, {"frequency_cm-1": 279, "symmetry": "B2u (∥ b)", "relative_intensity": 2, "raman_active": false, "kinetic_energy": "F 57%, Sb 28%, Cu 15%"}, {"frequency_cm-1": 285, "symmetry": "B3g", "relative_intensity": null, "raman_active": true, "kinetic_energy": "F 100%"}, {"frequency_cm-1": 285, "symmetry": "B1u (∥ c)", "relative_intensity": 14, "raman_active": false, "kinetic_energy": "F 86%"}, {"frequency_cm-1": 290, "symmetry": "B2g", "relative_intensity": null, "raman_active": true, "kinetic_energy": "F 100%"}, {"frequency_cm-1": 293, "symmetry": "B1u (∥ c)", "relative_intensity": 12, "raman_active": false, "kinetic_energy": "F 57%, Sb 24%, Cu 19%"}, {"frequency_cm-1": 303, "symmetry": "B2u (∥ b)", "relative_intensity": 0, "raman_active": false, "kinetic_energy": "F 84%"}, {"frequency_cm-1": 309, "symmetry": "B3u (∥ a)", "relative_intensity": 7, "raman_active": false, "kinetic_energy": "F 65%, Sb 19%, Cu 16%", "motion": "stretches Cu–F"}, {"frequency_cm-1": 314, "symmetry": "Ag", "relative_intensity": null, "raman_active": true, "kinetic_energy": "F 100%"}, {"frequency_cm-1": 322, "symmetry": "Au", "relative_intensity": null, "raman_active": false, "kinetic_energy": "F 66%, Sb 21%", "motion": "stretches Cu–F"}, {"frequency_cm-1": 413, "symmetry": "B1u (∥ c)", "relative_intensity": 4, "raman_active": false, "kinetic_energy": "Cu 70%, F 30%", "motion": "stretches Cu–F"}, {"frequency_cm-1": 479, "symmetry": "B1g", "relative_intensity": null, "raman_active": true, "kinetic_energy": "F 100%", "motion": "stretches Sb–F"}, {"frequency_cm-1": 519, "symmetry": "B2g", "relative_intensity": null, "raman_active": true, "kinetic_energy": "F 100%", "motion": "stretches Cu–F and Sb–F"}, {"frequency_cm-1": 548, "symmetry": "B3g", "relative_intensity": null, "raman_active": true, "kinetic_energy": "F 100%", "motion": "stretches Sb–F"}, {"frequency_cm-1": 584, "symmetry": "Ag", "relative_intensity": null, "raman_active": true, "kinetic_energy": "F 100%", "motion": "stretches Sb–F"}, {"frequency_cm-1": 591, "symmetry": "B3u (∥ a)", "relative_intensity": 100, "raman_active": false, "kinetic_energy": "F 80%, Sb 16%", "motion": "stretches Sb–F"}, {"frequency_cm-1": 592, "symmetry": "Au", "relative_intensity": null, "raman_active": false, "kinetic_energy": "F 80%, Sb 20%", "motion": "stretches Sb–F"}, {"frequency_cm-1": 596, "symmetry": "B2u (∥ b)", "relative_intensity": 78, "raman_active": false, "kinetic_energy": "F 79%, Sb 21%", "motion": "stretches Sb–F"}, {"frequency_cm-1": 602, "symmetry": "B1u (∥ c)", "relative_intensity": 14, "raman_active": false, "kinetic_energy": "F 80%, Sb 20%", "motion": "stretches Sb–F"}, {"frequency_cm-1": 611, "symmetry": "B2g", "relative_intensity": null, "raman_active": true, "kinetic_energy": "F 100%", "motion": "stretches Cu–F"}, {"frequency_cm-1": 618, "symmetry": "B3u (∥ a)", "relative_intensity": 19, "raman_active": false, "kinetic_energy": "F 79%, Cu 18%", "motion": "stretches Cu–F"}, {"frequency_cm-1": 641, "symmetry": "Ag", "relative_intensity": null, "raman_active": true, "kinetic_energy": "F 100%", "motion": "stretches Sb–F"}, {"frequency_cm-1": 643, "symmetry": "B3g", "relative_intensity": null, "raman_active": true, "kinetic_energy": "F 100%", "motion": "stretches Sb–F"}, {"frequency_cm-1": 700, "symmetry": "B1u (∥ c)", "relative_intensity": 35, "raman_active": false, "kinetic_energy": "F 78%, Sb 22%", "motion": "stretches Sb–F"}, {"frequency_cm-1": 707, "symmetry": "B2u (∥ b)", "relative_intensity": 1, "raman_active": false, "kinetic_energy": "F 76%, Sb 23%", "motion": "stretches Sb–F"}]}, "structure": {"cell": {"a": 7.037, "b": 11.233, "c": 7.137}, "sites": [["Cu", "4c", 0.25, 0.25, 0.25], ["Sb", "4a", 0, 0, 0], ["F", "4e", 0, 0.25, 0.3262], ["F", "8h", 0, 0.0389, 0.7464], ["F", "16j", 0.1912, 0.1182, 0.0459]], "relaxed_in": "r²SCAN", "starting_structure": "a guess, made by putting other elements into another crystal's structure, and relaxing or resizing it with learned potentials"}, "ground_state": {"method": "r²SCAN", "program": "dft", "energy_above_hull_meV_per_atom": 0, "magnetic_order": "antiferromagnetic"}, "notes_on_the_results": {"notes": ["The Born charges, as means over directions and each element's atoms, are 2.27 for Cu, 4.04 for Sb and −0.90 for F. A line's dipole needn't follow from the mean Born charges, since their principal values run from 1.78 to 2.77 for Cu and from −1.97 to −0.51 for F.", "The remaining notes are on the crystal's structure and ground state.", "Without a U, the gap in r²SCAN of a compound with moments on an open d shell can be several times too narrow."]}, "run_times": {"this_property": ["r²SCAN finite-difference Γ-point phonons with their ground state (18 atoms, 72 k-points, spin-polarised): 5.9 min on 16 vCPUs (AMD EPYC).", "r²SCAN single point with Berry-phase polarisation, 18 runs (18 atoms, 4×4×4 k-mesh, spin-polarised): 12 to 26 s each on 16 vCPUs (AMD EPYC), summing to 6.0 min.", "HSE06 single point (18 atoms, 16 k-points, spin-polarised): 29 s on 16 vCPUs (AMD EPYC).", "HSE06 DFPT permittivity and Born charges with their ground state (18 atoms, 16 k-points, further k-points of its own for the field's response, spin-polarised): 3.7 min on 32 vCPUs (AMD EPYC).", "Together these used 5.3 vCPU-hours."]}}